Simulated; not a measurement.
{"formula": "ErV6Sn6", "space_group": "P6/mmm", "property": "electric field gradients and quadrupole couplings", "method": {"name": "r²SCAN", "program": "our DFT code", "known_error": "In our tests on 74 crystals, 83 quadrupole couplings of various elements lay typically 10% from the measured ones, and within 25% four times in five, though small ones can be far off."}, "notes": ["The gradients are for atoms at rest. Vzz is the tensor's principal value of largest size. A coupling is the size of eQVzz/h, for the isotope's tabulated quadrupole moment Q (Stone, IAEA, INDC(NDS)-0833, 2021). A site's number counts its element's sites in the structure's order.", "Spin–orbit coupling is left out, which can move the gradients at and beside Sn. In our tests it moved some heavy elements' by next to nothing, and Bi's in Bi₂Se₃ by over half.", "In our tests on five metals of lanthanides with 4f in the core, each relaxed in both codes, our DFT code's and VASP's gradients at atoms other than the lanthanide and Pt differed by up to a quarter, and small ones and their asymmetries by more.", "Any hyperfine field from the 4f moments of Er is left out.", "The remaining notes are on the crystal's structure and ground state.", "Er is calculated as trivalent, with its 4f electrons held in the core, so their moment and levels are left out. Its PAW file is pslibrary's, regenerated with an added f projector that was set by agreement with VASP.", "The ground state's values with spin–orbit coupling are our DFT code's without it, plus the changes that VASP finds in r²SCAN, since our DFT code can't add it with our PAW files that hold 4f electrons in the core."], "caution": "Some of these results are doubtful; see the notes after them.", "structure": {"cell": {"a": 5.466, "c": 9.209}, "sites": [["Er", "1a", 0, 0, 0], ["V", "6i", 0.5, 0, 0.2482], ["Sn", "2c", "1/3", "2/3", 0], ["Sn", "2d", "1/3", "2/3", 0.5], ["Sn", "2e", 0, 0, 0.3281]], "relaxed_in": "r²SCAN", "starting_structure": "a calculated one from the Open Quantum Materials Database"}, "values": {"sites": {"Er": {"Vzz_1e21_V_per_m2": null}, "V": {"Vzz_1e21_V_per_m2": -6.0, "asymmetry": 0.95, "Vzz_axis": "at right angles to c", "isotope": "51V", "quadrupole_coupling_size_MHz": 7.54, "highest_NQR_line_MHz": 1.46}, "Sn1": {"Vzz_1e21_V_per_m2": -19.1, "asymmetry": 0.0}, "Sn2": {"Vzz_1e21_V_per_m2": -25.8, "asymmetry": 0.0}, "Sn3": {"Vzz_1e21_V_per_m2": 13.2, "asymmetry": 0.0}}}, "ground_state": {"method": "r²SCAN", "program": "our DFT code", "energy_above_hull_meV_per_atom": 0, "magnetic_order_without_4f_moments": "none"}, "notes_on_the_results": {"notes": ["In 10²¹ V/m², Vzz comes out as −3.76 (asymmetry 0.00) at Er. That isn't given as a value, since the 4f electrons are frozen as a round shell, which leaves out their own gradient.", "By Löwdin's projections, V's d orbitals hold 4.01 electrons, and dxy + dx²−y² − (dxz + dyz)/2 − dz² is −0.17, with z along the axis of Vzz. These counts move charge from anions to cations, so they compare only between sites with like neighbours, and to about 0.03 electron. A positive imbalance makes Vzz more positive, but uneven p orbitals, which aren't counted, often outweigh it.", "At Sn1, Sn2 and Sn3, a coarser mesh of k-points may change the gradient by up to a quarter, or by 0.04 × 10²¹ V/m² where it is small.", "Where the asymmetry is near 1, Vzz's sign and axis say little."]}, "run_times": {"this_property": ["Our DFT code, r²SCAN single point with electric field gradients (13 atoms, 1,008 k-points): 16 s on 16 vCPUs (AMD EPYC).", "Our DFT code, r²SCAN single point with electric field gradients (13 atoms, 486 k-points): 27 s on 4 vCPUs (AMD EPYC).", "Our DFT code, r²SCAN single point (13 atoms, 486 k-points): 31 s on 4 vCPUs (AMD EPYC).", "Together these used 8.1 vCPU-minutes."]}}